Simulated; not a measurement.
{"formula": "HfTiNi2Sn2", "space_group": "Pm", "property": "electric field gradients and quadrupole couplings", "method": {"name": "r²SCAN", "program": "our DFT code", "known_error": "In our tests on 74 crystals, 83 quadrupole couplings of various elements lay typically 10% from the measured ones, and within 25% four times in five, though small ones can be far off."}, "notes": ["The gradients are for atoms at rest. Vzz is the tensor's principal value of largest size. A coupling is the size of eQVzz/h, for the isotope's tabulated quadrupole moment Q (Stone, IAEA, INDC(NDS)-0833, 2021). A site's number counts its element's sites in the structure's order.", "Spin–orbit coupling is left out, which can move the gradients at and beside Hf and Sn. In our tests it moved some heavy elements' by next to nothing, and Bi's in Bi₂Se₃ by over half.", "The remaining notes are on the crystal's structure and ground state.", "In an intermetallic compound, boride, carbide or silicide of a transition metal, the gap in r²SCAN can be too wide as well as too narrow."], "caution": "Some of these results are doubtful; see the notes after them.", "structure": {"cell": {"a": 8.479, "b": 4.24, "c": 12.715, "beta": 109.46}, "sites": [["Hf", "1a", 0, 0, 0], ["Hf", "1a", 0.2496, 0, 0.4986], ["Hf", "1a", 0.5015, 0, 0.0013], ["Hf", "1b", 0.1244, 0.5, 0.7485], ["Ti", "1a", 0.7504, 0, 0.5], ["Ti", "1b", 0.3756, 0.5, 0.2512], ["Ti", "1b", 0.6261, 0.5, 0.75], ["Ti", "1b", 0.8757, 0.5, 0.2501], ["Ni", "1a", 0.0573, 0, 0.6217], ["Ni", "1a", 0.3159, 0, 0.1293], ["Ni", "1a", 0.5657, 0, 0.6245], ["Ni", "1a", 0.8144, 0, 0.1296], ["Ni", "1b", 0.1873, 0.5, 0.3717], ["Ni", "1b", 0.441, 0.5, 0.8733], ["Ni", "1b", 0.6864, 0.5, 0.3747], ["Ni", "1b", 0.9331, 0.5, 0.8732], ["Sn", "1a", 0.1254, 0, 0.2498], ["Sn", "1a", 0.38, 0, 0.7487], ["Sn", "1a", 0.6272, 0, 0.2542], ["Sn", "1a", 0.8695, 0, 0.7474], ["Sn", "1b", 0.2518, 0.5, 0.0026], ["Sn", "1b", 0.5052, 0.5, 0.5], ["Sn", "1b", 0.7512, 0.5, 0.0018], ["Sn", "1b", 0.9933, 0.5, 0.4956]], "relaxed_in": "r²SCAN", "starting_structure": "a calculated one from the Open Quantum Materials Database"}, "values": {"sites": {"Hf1": {"Vzz_1e21_V_per_m2": 1.07, "asymmetry": 0.69, "isotope": "177Hf", "quadrupole_coupling_size_MHz": 87.1, "highest_NQR_line_MHz": 17.7}, "Hf2": {"Vzz_1e21_V_per_m2": -2.05, "asymmetry": 0.25, "isotope": "177Hf", "quadrupole_coupling_size_MHz": 167, "highest_NQR_line_MHz": 35.6}, "Hf3": {"Vzz_1e21_V_per_m2": -0.38, "asymmetry": 0.8, "isotope": "177Hf", "quadrupole_coupling_size_MHz": 31.1, "highest_NQR_line_MHz": 6.21}, "Hf4": {"Vzz_1e21_V_per_m2": 0.97, "asymmetry": 0.37, "isotope": "177Hf", "quadrupole_coupling_size_MHz": 79.0, "highest_NQR_line_MHz": 16.7}, "Ti1": {"Vzz_1e21_V_per_m2": 0.25, "asymmetry": 0.98, "isotope": "49Ti", "quadrupole_coupling_size_MHz": 1.49, "highest_NQR_line_MHz": 0.287}, "Ti2": {"Vzz_1e21_V_per_m2": 0.26, "asymmetry": 0.67, "Vzz_axis": "at 66° to its shortest bond (to Ni)", "isotope": "49Ti", "quadrupole_coupling_size_MHz": 1.53, "highest_NQR_line_MHz": 0.313}, "Ti3": {"Vzz_1e21_V_per_m2": 0.41, "asymmetry": 0.73, "Vzz_axis": "at 55° to its shortest bond (to Ni)", "isotope": "49Ti", "quadrupole_coupling_size_MHz": 2.46, "highest_NQR_line_MHz": 0.497}, "Ti4": {"Vzz_1e21_V_per_m2": 0.167, "asymmetry": 0.41, "Vzz_axis": "towards a neighbouring Ni", "isotope": "49Ti", "quadrupole_coupling_size_MHz": 0.996, "highest_NQR_line_MHz": 0.21}, "Ni1": {"Vzz_1e21_V_per_m2": 1.16, "asymmetry": 0.02, "isotope": "61Ni", "quadrupole_coupling_size_MHz": 4.55, "highest_NQR_line_MHz": 2.27}, "Ni2": {"Vzz_1e21_V_per_m2": -1.34, "asymmetry": 0.9, "isotope": "61Ni", "quadrupole_coupling_size_MHz": 5.25, "highest_NQR_line_MHz": 2.96}, "Ni3": {"Vzz_1e21_V_per_m2": -0.91, "asymmetry": 0.08, "isotope": "61Ni", "quadrupole_coupling_size_MHz": 3.57, "highest_NQR_line_MHz": 1.79}, "Ni4": {"Vzz_1e21_V_per_m2": -1.35, "asymmetry": 0.89, "isotope": "61Ni", "quadrupole_coupling_size_MHz": 5.29, "highest_NQR_line_MHz": 2.97}, "Ni5": {"Vzz_1e21_V_per_m2": -1.2, "asymmetry": 0.95, "isotope": "61Ni", "quadrupole_coupling_size_MHz": 4.7, "highest_NQR_line_MHz": 2.68}, "Ni6": {"Vzz_1e21_V_per_m2": 1.2, "asymmetry": 0.14, "isotope": "61Ni", "quadrupole_coupling_size_MHz": 4.72, "highest_NQR_line_MHz": 2.37}, "Ni7": {"Vzz_1e21_V_per_m2": 0.147, "asymmetry": 1.0, "isotope": "61Ni", "quadrupole_coupling_size_MHz": 0.577, "highest_NQR_line_MHz": 0.333}, "Ni8": {"Vzz_1e21_V_per_m2": 1.26, "asymmetry": 0.2, "isotope": "61Ni", "quadrupole_coupling_size_MHz": 4.95, "highest_NQR_line_MHz": 2.49}, "Sn1": {"Vzz_1e21_V_per_m2": -3.34, "asymmetry": 0.11}, "Sn2": {"Vzz_1e21_V_per_m2": 2.49, "asymmetry": 0.69}, "Sn3": {"Vzz_1e21_V_per_m2": -1.77, "asymmetry": 0.45}, "Sn4": {"Vzz_1e21_V_per_m2": -1.82, "asymmetry": 0.03}, "Sn5": {"Vzz_1e21_V_per_m2": -2.19, "asymmetry": 0.86}, "Sn6": {"Vzz_1e21_V_per_m2": 2.27, "asymmetry": 0.22}, "Sn7": {"Vzz_1e21_V_per_m2": 3.19, "asymmetry": 0.5}, "Sn8": {"Vzz_1e21_V_per_m2": -1.57, "asymmetry": 0.63}}}, "ground_state": {"method": "r²SCAN", "program": "our DFT code", "energy_above_hull_meV_per_atom": 9, "magnetic_order": "none"}, "notes_on_the_results": {"notes": ["The gradient at Ni1, Ni2, Ni3, Ni4, Ni5, Ni6, Ni7 and Ni8 is less sure than the known error says. In our repeats of gradients over 0.3 × 10²¹ V/m² that passed our other checks, our DFT code's and VASP's sizes differed by over a quarter at 17 of 48 sites of Ni and 12 of 44 of Ir, against 4% of all others.", "Where the asymmetry is near 1, Vzz's sign and axis say little."]}, "run_times": {"this_property": ["Our DFT code, r²SCAN single point with electric field gradients (24 atoms, 100 k-points): 68 s on 16 vCPUs (AMD EPYC)."]}}